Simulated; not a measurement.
{"subject": "A step of wet etching: the Si–N bond of Si(OSiH₃)(NH₂)₂–NHSiH₃, attacked in water by H₂PO₄⁻, with 3 further water molecules", "context": "The cluster is a free molecule that stands for one site of silicon oxynitride, with no lattice to hold it. The etchant is met in hot phosphoric acid. Clusters and etchants are crossed systematically, so this needn't be a workable etch, and one step's rate isn't a film's etch rate.", "cluster_smiles": "N[Si:1](N)(O[SiH3])[NH:2][SiH3]", "etchant_smiles": "[O-:3]P(O)(O)=O", "numbered_atoms": "1 is the centre, 2 leaves it, and 3 or an atom like it attacks. Protons on N, O, S and halogens are free to move, so the names are of the starting forms.", "total_charge": -1, "method": {"search": "A learned potential (OrbMol-v2), with a correction for the solvent that we fitted to DFT, searched at random for the complexes, intermediates and saddles, with protons passing directly or by way of the other molecules. It kept only paths on which the named etchant breaks the named bond, though a water may bind the centre too, and which leave the cluster's other bonds whole. So an attack by another of the molecules, on another bond or on a capping group may be faster. Most of that search ran on a quicker network that we taught to copy the potential, which then refined the lowest. All structures are closed shells, so no path by way of radicals, or of the solid's own electrons and holes, was searched.", "structures_and_vibrations": "B3LYP-D4 in PySCF, in a C-PCM continuum of water with SMD's radii (but at least 2 Å for metals), then converged the lowest candidates, followed each saddle downhill to both its ends by relaxations in short steps, and gave the vibrations, by differences of its forces. Its basis is def2-SVP on H to F, and def2-TZVP on heavier atoms without the main groups' f functions, with diffuse functions on N, chalcogens and halogens. Every structure, vibration and energy here is from DFT or beyond. ", "energies": "Final energies are single points by PySCF, in the def2-TZVPD basis with density fitting, in SMD's continuum of water at 25 °C, with SMD18's radii for Br and I and at least 2 Å for each metal. Elements past Kr have def2's scalar-relativistic core potentials, and there is no other relativity, no spin–orbit coupling and no counterpoise correction. The second continuum is C-PCM, with 1.2 times the van der Waals radii (1.32 Å for H, and at least 2.4 Å for metals) and no surface tensions. The values in a vacuum are on the same structures. There most ions with two or more negative charges don't bind their last electrons, which only the basis holds in. CCSD(T) is a composite estimate of its basis limit in a vacuum, with ωB97M-V's solvation energy added: Hartree–Fock in quadruple zeta, MP2's correlation extrapolated from triple and quadruple zeta (both by PySCF), and Psi4's DLPNO-CCSD(T) less its local MP2 in triple zeta, with its normal cut-offs, but for a tight one on pairs and looser ones on triples. The bases are jun-cc-pV(n+d)Z for H, B to F and Al to Cl, cc-pwCVnZ for the d block, and aug-cc-pwCVnZ less its highest diffuse shell for the heavier p block, with core potentials from Cu on. The d block's outer cores and the heavier p block's d shells are correlated, and other cores are frozen. On 14 small reactions of ours, the local approximation was 0.014 eV (0.6% of their mean size) from canonical CCSD(T) on average, and at most 0.04 eV (3%), and bound every complex a little too weakly.", "charges_and_bond_orders": "Charges, Wiberg's bond orders (both in intrinsic atomic orbitals) and frontier levels are ωB97M-V's in SMD. Atoms are numbered by their lines in that point's own structure, and angles are in degrees.", "free_energies": "A free energy adds to each method's energy the zero-point and thermal terms of a rigid rotor and harmonic oscillator, with Grimme's free-rotor entropy for soft modes, at 1 mol/L. Each state is the lowest arrangement that was found for it, with no symmetry number or entropy of conformers, so values are for one bond. Changes of conformer and of hydrogen bonds, the moves of protons away from an intermediate's centre or within the reactants' and products' complexes, and a metal's uptake of water are all taken to be fast.", "barriers_and_rates": "The barrier is the largest rise in free energy along the path, from the separate reactants, their complex, or any intermediate that is reached before that rise's top. B3LYP-D4, with estimated thermal terms, judges which minima off the path are so reached. But where such a minimum seemed deep enough to raise the barrier, and its way in lay within about 30 kJ/mol of that top, ωB97M-V at 25 °C settles it for all methods. Every method's barrier is along the path that is lowest by ωB97M-V, which needn't be its own lowest. Rates are Eyring's, with no tunnelling or recrossing. The continuum is that of pure water at 25 °C at every temperature, which is a rough stand-in for a hot or concentrated bath, and its own entropy is counted in the energy. Bringing molecules together costs a gas's entropy here, so a barrier from the separate reactants probably grows too fast with temperature, by roughly 15 kJ/mol in 100 K, and these rates give no reliable activation energy."}, "known_errors": "These calculations missed their check against measurements, in every method. On 31 measured rates of molecules in water, ωB97M-V's barriers are 13 kJ/mol (17%) off on average, which is over a hundredfold in rate. It orders 49 of 53 clearly different pairs of molecules' rates rightly, but its differences are about as far off as the measured ones are large. Against 19 etch rates of Si, Ge and their compounds, each taken as one site's barrier, it's 27 kJ/mol (30%) off, and orders only 16 of 21 clear pairs rightly, so it doesn't predict selectivities. Its 22 activation energies are 30 kJ/mol (51%) too low on average. No molecule tested an oxidation, fluoride's attack on Si, or any bond of Si or Ge but Si–O, and nothing tested HfO₂, ZrO₂, a low-k film or any III–V compound but AlN. For Si–N bonds, ωB97M-V's barriers are 38 kJ/mol (40%) too low on average against six etch rates of silicon nitride, and they wrongly make it faster than silica in dilute HF. In our own tests, three new searches in place of the one, with an earlier and less thorough way of following them up, moved 102 barriers by 4 kJ/mol (6%) on average, 13 of them by over 10, and by at most 26. Converging and vibrating the structures again in a triple-zeta basis on every atom moved 21 smaller cases' barriers by 1.2 kJ/mol (1.4%) on average, and by at most 4. The forces leave out the grid's response. Adding it, on a finer grid, moved 34 structures' free energies by 0.3 kJ/mol on average (0.4% of a typical barrier), and by at most 3.", "separate_reactants": {"about": "The zero of every level is the cluster alone at 1 mol/L, and the etchant together with its waters at 1 mol/L, each in the continuum.", "cluster": {"centre": "Si2", "centre's_charge": 1.8, "centre's_neighbours": [{"atoms": "Si2–N4", "group": "NH(Si), which leaves", "length_ang": 1.722, "bond_order": 0.75, "charge": -1.2, "hydrogen_bonds_accepted": 0}, {"atoms": "Si2–N1", "group": "NH₂", "length_ang": 1.71, "bond_order": 0.82, "charge": -1.06, "hydrogen_bonds_accepted": 0, "angle_from_the_leaving_atom": 120}, {"atoms": "Si2–N3", "group": "NH₂", "length_ang": 1.702, "bond_order": 0.84, "charge": -1.05, "hydrogen_bonds_accepted": 0, "angle_from_the_leaving_atom": 108}, {"atoms": "Si2–O6", "group": "O(Si)", "length_ang": 1.654, "bond_order": 0.67, "charge": -1.02, "hydrogen_bonds_accepted": 0, "angle_from_the_leaving_atom": 101}], "highest_filled_eV": -9.398, "lowest_empty_eV": 0.854}, "etchant_with_its_waters": {"molecules": "H₂PO₄⁻ + 3 H₂O", "highest_filled_eV": -10.132}}, "mechanism": "associative: the centre takes a new group, and the bond breaks afterwards", "lowest_path_found": [{"point": "the reactants' complex", "molecules": "Si₃H₁₁N₃O + H₂PO₄⁻ + 3 H₂O", "free_energy_at_25_C_kJ_per_mol": {"ωB97M-V": 16.2, "PBE0-D3(BJ)": 5.8, "r²SCAN-D4": 7.4, "LC-ωPBE-D3(BJ)": 11.5, "ωB97M-V in C-PCM": 18.5}, "energy_without_thermal_terms_by_ωB97M-V_kJ_per_mol": -48.3, "centre": "Si2", "centre's_charge": 1.81, "centre's_neighbours": [{"atoms": "Si2–N6", "group": "NH(Si), which leaves", "length_ang": 1.699, "bond_order": 0.81, "charge": -1.2, "hydrogen_bonds_accepted": 0}, {"atoms": "Si2–N1", "group": "NH₂", "length_ang": 1.734, "bond_order": 0.76, "charge": -1.01, "hydrogen_bonds_accepted": 1, "angle_from_the_leaving_atom": 110}, {"atoms": "Si2–N3", "group": "NH₂", "length_ang": 1.735, "bond_order": 0.75, "charge": -1.0, "hydrogen_bonds_accepted": 1, "angle_from_the_leaving_atom": 111}, {"atoms": "Si2–O4", "group": "O(Si)", "length_ang": 1.64, "bond_order": 0.72, "charge": -1.01, "hydrogen_bonds_accepted": 0, "angle_from_the_leaving_atom": 107}]}, {"point": "saddle 1", "what": "Between the two ends of its descents, Si2–O8 forms.", "unstable_mode_per_cm": "48i", "that_mode_mostly_changes": ["Si2–O8"], "free_energy_at_25_C_kJ_per_mol": {"ωB97M-V": 33.0, "PBE0-D3(BJ)": 28.3, "r²SCAN-D4": 24.6, "LC-ωPBE-D3(BJ)": 28.0, "ωB97M-V in C-PCM": 42.7}, "energy_without_thermal_terms_by_ωB97M-V_kJ_per_mol": -34.4, "centre": "Si2", "centre's_charge": 1.81, "centre's_neighbours": [{"atoms": "Si2–N6", "group": "NH(Si), which leaves", "length_ang": 1.699, "bond_order": 0.81, "charge": -1.19, "hydrogen_bonds_accepted": 0}, {"atoms": "Si2–N1", "group": "NH₂", "length_ang": 1.688, "bond_order": 0.87, "charge": -1.04, "hydrogen_bonds_accepted": 0, "angle_from_the_leaving_atom": 124}, {"atoms": "Si2–N3", "group": "NH₃", "length_ang": 1.836, "bond_order": 0.55, "charge": -0.81, "hydrogen_bonds_accepted": 0, "angle_from_the_leaving_atom": 109}, {"atoms": "Si2–O4", "group": "O(Si)", "length_ang": 1.641, "bond_order": 0.71, "charge": -1.01, "hydrogen_bonds_accepted": 0, "angle_from_the_leaving_atom": 103}, {"atoms": "Si2–O8", "group": "O(P)", "length_ang": 2.716, "bond_order": 0.1, "charge": -1.08, "hydrogen_bonds_accepted": 1, "angle_from_the_leaving_atom": 74}]}, {"point": "intermediate 1", "what": "an adduct", "molecules": "Si₃H₁₃PN₃O₅⁻ + 3 H₂O", "free_energy_at_25_C_kJ_per_mol": {"ωB97M-V": -21.7, "PBE0-D3(BJ)": -25.7, "r²SCAN-D4": -27.7, "LC-ωPBE-D3(BJ)": -28.1, "ωB97M-V in C-PCM": -15.7}, "energy_without_thermal_terms_by_ωB97M-V_kJ_per_mol": -99.3, "centre": "Si2", "centre's_charge": 1.76, "centre's_neighbours": [{"atoms": "Si2–N6", "group": "NH(Si), which leaves", "length_ang": 1.733, "bond_order": 0.77, "charge": -1.17, "hydrogen_bonds_accepted": 0}, {"atoms": "Si2–N1", "group": "NH₂", "length_ang": 1.748, "bond_order": 0.75, "charge": -1.0, "hydrogen_bonds_accepted": 1, "angle_from_the_leaving_atom": 126}, {"atoms": "Si2–N3", "group": "NH₃", "length_ang": 2.027, "bond_order": 0.41, "charge": -0.77, "hydrogen_bonds_accepted": 0, "angle_from_the_leaving_atom": 89}, {"atoms": "Si2–O4", "group": "O(Si)", "length_ang": 1.735, "bond_order": 0.56, "charge": -1.02, "hydrogen_bonds_accepted": 0, "angle_from_the_leaving_atom": 91}, {"atoms": "Si2–O8", "group": "O(P)", "length_ang": 1.7, "bond_order": 0.61, "charge": -0.98, "hydrogen_bonds_accepted": 0, "angle_from_the_leaving_atom": 117}]}, {"point": "saddle 2", "what": "Between the two ends of its descents, H23 moves from O10 to N6.", "unstable_mode_per_cm": "746i", "that_mode_mostly_changes": ["N6–H23", "O10–H23"], "free_energy_at_25_C_kJ_per_mol": {"ωB97M-V": 5.0, "PBE0-D3(BJ)": -3.8, "r²SCAN-D4": -8.1, "LC-ωPBE-D3(BJ)": -6.5, "ωB97M-V in C-PCM": 10.3}, "energy_without_thermal_terms_by_ωB97M-V_kJ_per_mol": -62.6, "centre": "Si2", "centre's_charge": 1.76, "centre's_neighbours": [{"atoms": "Si2–N6", "group": "NH(Si), which leaves", "length_ang": 1.876, "bond_order": 0.55, "charge": -1.08, "hydrogen_bonds_accepted": 1}, {"atoms": "Si2–N1", "group": "NH₃", "length_ang": 1.991, "bond_order": 0.42, "charge": -0.76, "hydrogen_bonds_accepted": 0, "angle_from_the_leaving_atom": 178}, {"atoms": "Si2–N3", "group": "NH₂", "length_ang": 1.709, "bond_order": 0.86, "charge": -1.03, "hydrogen_bonds_accepted": 0, "angle_from_the_leaving_atom": 94}, {"atoms": "Si2–O4", "group": "O(Si)", "length_ang": 1.664, "bond_order": 0.64, "charge": -1.01, "hydrogen_bonds_accepted": 0, "angle_from_the_leaving_atom": 90}, {"atoms": "Si2–O12", "group": "O(P)", "length_ang": 1.692, "bond_order": 0.63, "charge": -1.0, "hydrogen_bonds_accepted": 0, "angle_from_the_leaving_atom": 94}], "other_changing_bonds": [{"atoms": "N6–H23", "length_ang": 1.369, "bond_order": 0.35}, {"atoms": "O10–H23", "length_ang": 1.149, "bond_order": 0.49}], "other_imaginary_modes_counted_as_real_per_cm": ["7i"]}, {"point": "intermediate 2", "what": "an adduct", "molecules": "Si₃H₁₃PN₃O₅⁻ + 3 H₂O", "free_energy_at_25_C_kJ_per_mol": {"ωB97M-V": -7.2, "PBE0-D3(BJ)": -12.0, "r²SCAN-D4": -13.7, "LC-ωPBE-D3(BJ)": -18.8, "ωB97M-V in C-PCM": 13.4}, "energy_without_thermal_terms_by_ωB97M-V_kJ_per_mol": -89.4, "centre": "Si2", "centre's_charge": 1.78, "centre's_neighbours": [{"atoms": "Si2–N6", "group": "NH₂(Si), which leaves", "length_ang": 1.974, "bond_order": 0.44, "charge": -0.95, "hydrogen_bonds_accepted": 0}, {"atoms": "Si2–N1", "group": "NH₃", "length_ang": 1.951, "bond_order": 0.46, "charge": -0.77, "hydrogen_bonds_accepted": 0, "angle_from_the_leaving_atom": 179}, {"atoms": "Si2–N3", "group": "NH₂", "length_ang": 1.705, "bond_order": 0.86, "charge": -1.03, "hydrogen_bonds_accepted": 0, "angle_from_the_leaving_atom": 90}, {"atoms": "Si2–O4", "group": "O(Si)", "length_ang": 1.656, "bond_order": 0.66, "charge": -1.01, "hydrogen_bonds_accepted": 0, "angle_from_the_leaving_atom": 88}, {"atoms": "Si2–O12", "group": "O(P)", "length_ang": 1.662, "bond_order": 0.68, "charge": -1.01, "hydrogen_bonds_accepted": 0, "angle_from_the_leaving_atom": 91}]}, {"point": "saddle 3", "what": "Between the two ends of its descents, Si2–N6 breaks.", "unstable_mode_per_cm": "44i", "that_mode_mostly_changes": ["Si2–N6"], "free_energy_at_25_C_kJ_per_mol": {"ωB97M-V": 9.1, "PBE0-D3(BJ)": 8.9, "r²SCAN-D4": 3.4, "LC-ωPBE-D3(BJ)": 6.6, "ωB97M-V in C-PCM": 21.6}, "energy_without_thermal_terms_by_ωB97M-V_kJ_per_mol": -60.4, "centre": "Si2", "centre's_charge": 1.85, "centre's_neighbours": [{"atoms": "Si2–N6", "group": "NH₂(Si), which leaves", "length_ang": 2.882, "bond_order": 0.08, "charge": -1.02, "hydrogen_bonds_accepted": 0}, {"atoms": "Si2–N1", "group": "NH₃", "length_ang": 1.836, "bond_order": 0.56, "charge": -0.8, "hydrogen_bonds_accepted": 0, "angle_from_the_leaving_atom": 176}, {"atoms": "Si2–N3", "group": "NH₂", "length_ang": 1.68, "bond_order": 0.89, "charge": -1.04, "hydrogen_bonds_accepted": 0, "angle_from_the_leaving_atom": 78}, {"atoms": "Si2–O4", "group": "O(Si)", "length_ang": 1.616, "bond_order": 0.74, "charge": -1.0, "hydrogen_bonds_accepted": 0, "angle_from_the_leaving_atom": 81}, {"atoms": "Si2–O12", "group": "O(P)", "length_ang": 1.621, "bond_order": 0.75, "charge": -1.0, "hydrogen_bonds_accepted": 0, "angle_from_the_leaving_atom": 76}]}, {"point": "the products' complex", "molecules": "Si₂H₈PN₂O₅⁻ + SiH₅N + 3 H₂O", "free_energy_at_25_C_kJ_per_mol": {"ωB97M-V": -24.9, "PBE0-D3(BJ)": -25.6, "r²SCAN-D4": -29.6, "LC-ωPBE-D3(BJ)": -27.7, "ωB97M-V in C-PCM": -20.0}, "energy_without_thermal_terms_by_ωB97M-V_kJ_per_mol": -79.6, "centre": "Si2", "centre's_charge": 1.83, "centre's_neighbours": [{"atoms": "Si2–N6", "group": "NH₂(Si), which leaves", "length_ang": 4.704, "bond_order": 0, "charge": -0.99, "hydrogen_bonds_accepted": 1}, {"atoms": "Si2–N1", "group": "NH₂", "length_ang": 1.694, "bond_order": 0.84, "charge": -1.05, "hydrogen_bonds_accepted": 0}, {"atoms": "Si2–N3", "group": "NH₂", "length_ang": 1.696, "bond_order": 0.84, "charge": -1.05, "hydrogen_bonds_accepted": 0}, {"atoms": "Si2–O4", "group": "O(Si)", "length_ang": 1.64, "bond_order": 0.7, "charge": -1.02, "hydrogen_bonds_accepted": 0}, {"atoms": "Si2–O10", "group": "O(P)", "length_ang": 1.663, "bond_order": 0.66, "charge": -0.99, "hydrogen_bonds_accepted": 0}]}], "barrier": {"at_25_C_kJ_per_mol": {"ωB97M-V": 33.0, "PBE0-D3(BJ)": 34.7, "r²SCAN-D4": 31.1, "LC-ωPBE-D3(BJ)": 34.7, "ωB97M-V in C-PCM": 42.7}, "range_over_the_methods_kJ_per_mol": 11.6, "that_range_as_percent_of_ωB97M-V's_barrier": 35, "by_ωB97M-V_it_runs": "from the separate reactants to saddle 1", "its_parts_by_ωB97M-V_kJ_per_mol": {"energy_in_a_vacuum": -52.6, "the_continuum": 18.2, "zero_point_energy": 11.8, "thermal_enthalpy": -0.8, "minus_T_times_entropy": 56.3}, "the_same_rise_by_the_structures'_B3LYP-D4_kJ_per_mol": 27.7}, "rates": [{"celsius": 25, "barrier_by_ωB97M-V_kJ_per_mol": 33.0, "log10_of_the_rate_per_second_with_1_mol_per_L_of_etchant": {"ωB97M-V": 7.0, "PBE0-D3(BJ)": 6.7, "r²SCAN-D4": 7.3, "LC-ωPBE-D3(BJ)": 6.7, "ωB97M-V in C-PCM": 5.3}, "log10_of_the_dilute_rate_constant_from_the_separate_reactants_by_ωB97M-V_L_per_mol_s": 7.0}, {"celsius": 80, "barrier_by_ωB97M-V_kJ_per_mol": 44.1, "log10_of_the_rate_per_second_with_1_mol_per_L_of_etchant": {"ωB97M-V": 6.4, "PBE0-D3(BJ)": 7.0, "r²SCAN-D4": 7.6, "LC-ωPBE-D3(BJ)": 7.1, "ωB97M-V in C-PCM": 4.9}}, {"celsius": 160, "barrier_by_ωB97M-V_kJ_per_mol": 60.3, "log10_of_the_rate_per_second_with_1_mol_per_L_of_etchant": {"ωB97M-V": 5.7, "PBE0-D3(BJ)": 6.2, "r²SCAN-D4": 6.7, "LC-ωPBE-D3(BJ)": 6.3, "ωB97M-V in C-PCM": 4.5}}], "other_minima": [{"point": "intermediate 3", "what": "an adduct", "molecules": "Si₃H₁₃PN₃O₅⁻ + 3 H₂O", "free_energy_at_25_C_kJ_per_mol": {"ωB97M-V": -22.8, "PBE0-D3(BJ)": -26.6, "r²SCAN-D4": -31.3, "LC-ωPBE-D3(BJ)": -31.6, "ωB97M-V in C-PCM": -6.5}, "energy_without_thermal_terms_by_ωB97M-V_kJ_per_mol": -105.9, "centre": "Si2", "centre's_charge": 1.79, "centre's_neighbours": [{"atoms": "Si2–N6", "group": "NH(Si), which leaves", "length_ang": 1.724, "bond_order": 0.79, "charge": -1.18, "hydrogen_bonds_accepted": 0}, {"atoms": "Si2–N1", "group": "NH₃", "length_ang": 1.955, "bond_order": 0.45, "charge": -0.77, "hydrogen_bonds_accepted": 0, "angle_from_the_leaving_atom": 92}, {"atoms": "Si2–N3", "group": "NH₃", "length_ang": 1.959, "bond_order": 0.45, "charge": -0.77, "hydrogen_bonds_accepted": 0, "angle_from_the_leaving_atom": 93}, {"atoms": "Si2–O4", "group": "O(Si)", "length_ang": 1.65, "bond_order": 0.68, "charge": -1.02, "hydrogen_bonds_accepted": 0, "angle_from_the_leaving_atom": 121}, {"atoms": "Si2–O10", "group": "O(P)", "length_ang": 1.657, "bond_order": 0.69, "charge": -1.01, "hydrogen_bonds_accepted": 0, "angle_from_the_leaving_atom": 120}]}], "ways_into_side_wells": [{"from": "intermediate 1", "to": "intermediate 3", "point": "saddle 4", "what": "Between the two ends of its descents, H31 moves from O14 to N1 and H32 moves from O11 to O14.", "unstable_mode_per_cm": "621i", "that_mode_mostly_changes": ["N1–H31", "O14–H31"], "free_energy_at_25_C_kJ_per_mol": {"ωB97M-V": 9.8, "PBE0-D3(BJ)": -4.6, "r²SCAN-D4": -10.4, "LC-ωPBE-D3(BJ)": -3.4, "ωB97M-V in C-PCM": 25.7}, "energy_without_thermal_terms_by_ωB97M-V_kJ_per_mol": -62.9, "centre": "Si2", "centre's_charge": 1.77, "centre's_neighbours": [{"atoms": "Si2–N6", "group": "NH(Si), which leaves", "length_ang": 1.727, "bond_order": 0.79, "charge": -1.17, "hydrogen_bonds_accepted": 0}, {"atoms": "Si2–N1", "group": "NH₂", "length_ang": 1.793, "bond_order": 0.65, "charge": -0.93, "hydrogen_bonds_accepted": 1, "angle_from_the_leaving_atom": 124}, {"atoms": "Si2–N3", "group": "NH₃", "length_ang": 2.022, "bond_order": 0.41, "charge": -0.77, "hydrogen_bonds_accepted": 0, "angle_from_the_leaving_atom": 89}, {"atoms": "Si2–O4", "group": "O(Si)", "length_ang": 1.734, "bond_order": 0.56, "charge": -1.02, "hydrogen_bonds_accepted": 0, "angle_from_the_leaving_atom": 92}, {"atoms": "Si2–O8", "group": "O(P)", "length_ang": 1.677, "bond_order": 0.66, "charge": -0.99, "hydrogen_bonds_accepted": 0, "angle_from_the_leaving_atom": 121}], "other_changing_bonds": [{"atoms": "N1–H31", "length_ang": 1.401, "bond_order": 0.34}, {"atoms": "O11–H32", "length_ang": 1.432, "bond_order": 0.25}, {"atoms": "O14–H31", "length_ang": 1.141, "bond_order": 0.51}, {"atoms": "O14–H32", "length_ang": 1.066, "bond_order": 0.59}]}], "net_reaction": {"about": "That bond's reaction with the neutral reagent, between separate molecules in the continuum with no explicit water, each at 1 mol/L but for water, which is pure. The form of N[Si](N)(O[SiH3])OP(=O)(O)O that is used has NH₃(Si) and O(P) in place of the named form's NH₂(Si) and OH(P), since none was found that is clearly lower by ωB97M-V. Against eight measured equilibria, ωB97M-V's net reactions are 28 kJ/mol (109%) too favourable for the four in which HF replaces a borate's OH, and 6 (47%) off on average for the rest.", "smiles": "N[Si](N)(N[SiH3])O[SiH3] + O=P(O)(O)O >> N[SiH3] + N[Si](N)(O[SiH3])OP(=O)(O)O", "free_energy_at_25_C_kJ_per_mol": {"ωB97M-V": -57.2, "PBE0-D3(BJ)": -58.7, "r²SCAN-D4": -62.4, "LC-ωPBE-D3(BJ)": -60.3, "CCSD(T)": -57.2, "ωB97M-V in C-PCM": -49.7}, "energy_without_thermal_terms_by_ωB97M-V_kJ_per_mol": -71.2}, "starts_in_the_search": 9585, "series": ["Si–NHSiH₃, with NH₂ or OSiH₃ on the centre, in which what changes is the number of OSiH₃ groups on the centre", "Si(OSiH₃)(NH₂)₂–NHSiH₃ with each etchant"], "structures_ang": {"the separate cluster": ["N -0.035 -0.396 -2.389", "Si -0.227 -0.539 -0.695", "N -1.629 -1.474 -0.460", "N 1.040 -1.217 0.255", "Si 2.023 -0.392 1.412", "O -0.251 1.017 -0.133", "Si -1.161 2.187 0.565", "H -0.049 -1.234 -2.967", "H 0.623 0.284 -2.763", "H -2.465 -1.341 -1.025", "H -1.845 -1.887 0.443", "H 1.264 -2.199 0.098", "H 1.221 0.198 2.516", "H 2.969 -1.380 1.990", "H 2.813 0.718 0.814", "H -0.248 3.176 1.188", "H -2.047 1.609 1.606", "H -1.997 2.869 -0.455"], "the reactants' complex": ["N -1.764 0.542 1.823", "Si -1.665 0.581 0.092", "N -0.497 1.823 -0.234", "O -3.095 0.900 -0.645", "Si -4.734 0.763 -0.611", "N -1.135 -0.922 -0.498", "Si -1.753 -1.901 -1.777", "O 1.880 1.224 0.940", "P 1.849 -0.137 1.797", "O 0.723 0.104 2.908", "O 1.424 -1.277 0.901", "O 3.168 -0.253 2.499", "O 5.349 -0.154 0.780", "O 2.269 -1.517 -1.647", "O 3.650 0.876 -1.288", "H -2.373 -0.184 2.206", "H -2.004 1.425 2.279", "H -0.700 2.742 0.168", "H 1.001 1.442 0.473", "H -5.208 0.429 -1.974", "H -5.140 -0.305 0.335", "H -5.327 2.052 -0.181", "H -0.238 -1.221 -0.090", "H -3.226 -2.053 -1.657", "H -1.112 -3.236 -1.691", "H -1.482 -1.344 -3.131", "H -0.208 0.226 2.527", "H -0.286 1.961 -1.225", "H 4.898 0.204 -0.014", "H 4.616 -0.215 1.436", "H 2.841 -2.296 -1.693", "H 1.973 -1.470 -0.699", "H 3.234 0.022 -1.552", "H 3.073 1.170 -0.554"], "saddle 1": ["N -0.752 -1.409 0.467", "Si -1.104 -0.526 -0.927", "N 0.031 -0.987 -2.295", "O -2.528 -1.108 -1.499", "Si -3.881 -2.028 -1.401", "N -1.341 1.156 -0.940", "Si -2.792 2.010 -1.345", "O 1.247 0.575 -0.130", "P 2.529 -0.268 -0.144", "O 2.430 -1.289 1.126", "O 3.793 0.564 0.026", "O 2.551 -1.191 -1.359", "O 2.356 0.151 3.440", "O 4.524 1.508 2.391", "O 0.336 1.547 2.165", "H -1.252 -2.272 0.665", "H 0.153 -1.365 0.928", "H 1.049 -1.086 -1.975", "H 0.016 -0.299 -3.058", "H -3.813 -3.109 -2.413", "H -3.995 -2.626 -0.047", "H -5.061 -1.174 -1.668", "H -0.534 1.711 -0.660", "H -3.196 1.803 -2.759", "H -2.528 3.453 -1.128", "H -3.939 1.596 -0.497", "H 2.417 -0.817 2.002", "H -0.240 -1.887 -2.711", "H 3.141 0.699 3.200", "H 1.587 0.683 3.125", "H 4.255 1.188 1.479", "H 4.411 2.469 2.367", "H 0.664 1.185 1.289", "H -0.535 1.142 2.288"], "intermediate 1": ["N -1.009 1.643 -0.777", "Si -0.797 0.433 0.467", "N -2.151 -0.703 -0.526", "O 0.368 1.394 1.321", "Si 1.966 1.350 1.621", "N -1.756 0.250 1.898", "Si -1.372 0.962 3.423", "O 0.323 -0.802 0.136", "P 0.962 -1.644 -1.044", "O -0.083 -1.900 -2.107", "O 2.114 -0.705 -1.637", "O 1.637 -2.846 -0.447", "O 1.920 -2.913 2.252", "O 0.974 1.399 -2.756", "O -0.409 -0.437 -4.325", "H -0.782 2.593 -0.489", "H -1.862 1.657 -1.334", "H -2.395 -1.544 0.005", "H -3.030 -0.225 -0.743", "H 2.288 2.447 2.571", "H 2.770 1.556 0.388", "H 2.399 0.070 2.243", "H -2.628 -0.274 1.867", "H -1.342 2.448 3.416", "H -0.091 0.489 4.012", "H -2.458 0.554 4.359", "H 2.017 -1.986 2.515", "H 0.084 -0.856 -5.045", "H 0.513 0.889 -3.461", "H -1.732 -1.043 -1.403", "H 0.269 1.520 -2.059", "H 1.753 0.130 -2.074", "H -0.276 -1.031 -3.536", "H 1.814 -2.874 1.267"], "saddle 2": ["N -0.013 1.792 -0.836", "Si 0.997 0.084 -0.673", "N 1.748 0.452 -2.165", "O 1.553 0.603 0.806", "Si 1.505 1.351 2.253", "N 1.925 -1.532 -0.462", "Si 3.414 -1.548 0.459", "O -1.689 -1.116 1.575", "P -1.177 -1.784 0.315", "O 0.029 -2.740 0.640", "O -2.232 -2.495 -0.501", "O -0.522 -0.659 -0.623", "O -4.142 -0.969 -1.585", "O -3.686 1.679 -0.789", "O -1.906 1.513 1.373", "H 0.588 2.621 -0.840", "H -0.579 1.832 -1.688", "H 2.451 -0.146 -2.587", "H 1.551 1.271 -2.731", "H 0.660 0.595 3.209", "H 2.888 1.419 2.785", "H 0.979 2.733 2.122", "H 0.977 -2.282 0.180", "H 4.157 -2.786 0.106", "H 3.117 -1.582 1.910", "H 4.296 -0.389 0.173", "H -0.668 1.885 -0.045", "H -3.095 1.639 -0.006", "H -3.429 -1.547 -1.192", "H -3.821 0.741 -1.055", "H 2.030 -2.031 -1.350", "H -4.018 -1.038 -2.543", "H -2.058 1.909 2.243", "H -1.830 0.525 1.522"], "intermediate 2": ["N -0.560 2.453 -0.816", "Si 0.297 0.763 -1.280", "N 1.096 1.528 -2.577", "O 0.937 0.620 0.240", "Si 1.211 1.080 1.784", "N 1.181 -0.945 -1.725", "Si 2.812 -1.218 -1.034", "O -2.510 -0.740 0.543", "P -2.003 -1.199 -0.831", "O -0.960 -2.317 -0.712", "O -3.115 -1.497 -1.810", "O -1.208 0.081 -1.457", "O -1.923 -1.595 2.991", "O 0.192 -2.936 1.660", "O -2.368 1.783 1.320", "H 0.097 3.204 -0.581", "H -1.141 2.804 -1.583", "H 1.710 1.056 -3.233", "H 0.981 2.510 -2.811", "H 1.001 2.542 1.935", "H 0.300 0.363 2.705", "H 2.615 0.752 2.130", "H 0.502 -1.656 -1.349", "H 3.488 -2.231 -1.877", "H 2.660 -1.725 0.341", "H 3.574 0.046 -1.070", "H -1.193 2.329 -0.002", "H -0.196 -2.711 0.775", "H -2.140 -1.277 2.069", "H -0.455 -2.537 2.279", "H 1.174 -1.095 -2.740", "H -1.542 -0.821 3.433", "H -2.076 1.761 2.242", "H -2.434 0.823 1.041"], "saddle 3": ["N -0.015 1.888 -0.857", "Si 0.737 0.254 -0.487", "N 1.873 0.146 -1.720", "O 1.271 0.452 1.025", "Si 1.070 0.482 2.658", "N 1.811 -2.385 -0.051", "Si 3.253 -2.490 0.887", "O -1.788 -0.388 1.581", "P -1.630 -1.405 0.453", "O -0.994 -2.708 0.897", "O -2.885 -1.568 -0.395", "O -0.555 -0.718 -0.602", "O -1.632 1.443 -3.152", "O -3.597 0.842 -1.368", "O -2.281 2.055 0.837", "H 0.656 2.664 -0.858", "H -0.496 1.870 -1.785", "H 2.524 -0.624 -1.822", "H 2.083 0.935 -2.327", "H 0.694 -0.843 3.190", "H 2.383 0.872 3.230", "H 0.070 1.505 3.039", "H 0.909 -2.618 0.387", "H 3.737 -3.874 1.166", "H 3.016 -1.834 2.194", "H 4.345 -1.786 0.166", "H -0.764 2.119 -0.166", "H -3.377 -0.076 -1.041", "H -1.934 2.184 -3.697", "H -3.307 1.415 -0.629", "H 1.834 -2.787 -0.989", "H -2.403 1.220 -2.564", "H -2.128 1.127 1.209", "H -2.479 2.629 1.591"], "the products' complex": ["N 0.031 1.615 2.528", "Si 0.652 0.730 1.223", "N 1.283 1.789 0.059", "O 1.872 -0.317 1.544", "Si 2.539 -1.281 2.694", "N -3.166 0.955 -1.515", "Si -3.096 2.221 -0.307", "O -0.038 -1.112 -1.515", "P -0.817 -1.434 -0.257", "O -0.640 -0.210 0.762", "O -0.487 -2.727 0.425", "O -2.376 -1.406 -0.545", "O 2.074 -3.654 -0.082", "O 2.653 -1.301 -1.597", "O -0.503 1.064 -3.063", "H 0.587 2.332 2.986", "H -0.668 1.221 3.152", "H 1.940 1.441 -0.635", "H 0.692 2.520 -0.331", "H 1.630 -2.401 3.035", "H 3.818 -1.812 2.171", "H 2.802 -0.488 3.922", "H -2.482 1.076 -2.273", "H -1.694 2.677 -0.221", "H -3.967 3.379 -0.643", "H -3.540 1.677 0.999", "H 1.156 -3.364 0.130", "H -0.118 1.822 -2.600", "H -4.087 0.793 -1.930", "H 2.889 -1.492 -2.517", "H 1.666 -1.194 -1.601", "H -2.707 -0.508 -0.923", "H -0.321 0.291 -2.468", "H 2.423 -2.905 -0.609"], "intermediate 3": ["N 0.697 1.624 1.616", "Si 0.540 0.008 0.527", "N 0.235 -1.530 -0.649", "O -0.901 -0.277 1.278", "Si -2.035 -1.225 1.967", "N 2.010 -0.635 1.157", "Si 2.917 -2.088 0.889", "O 0.518 0.996 -3.317", "P -0.357 1.301 -2.106", "O 0.582 0.988 -0.809", "O -1.555 0.354 -1.984", "O -0.732 2.772 -1.980", "O -1.648 3.086 0.562", "O 1.985 -1.210 -3.000", "O -3.465 1.051 -0.259", "H -0.120 2.221 1.391", "H 0.680 1.447 2.624", "H 0.111 -2.444 -0.206", "H -0.637 -1.303 -1.150", "H -1.397 -2.132 2.956", "H -2.720 -2.052 0.942", "H -3.026 -0.373 2.663", "H 2.478 -0.030 1.832", "H 3.563 -2.128 -0.449", "H 2.052 -3.292 0.988", "H 3.970 -2.152 1.930", "H -1.275 3.080 -0.360", "H -4.157 1.476 -0.785", "H 1.471 -0.363 -3.148", "H 0.947 -1.620 -1.396", "H 1.536 2.176 1.416", "H 2.861 -0.925 -2.702", "H -2.764 0.784 -0.923", "H -2.361 2.416 0.486"], "saddle 4": ["N -0.857 1.634 -0.840", "Si -0.688 0.398 0.448", "N -2.032 -0.717 -0.572", "O 0.453 1.381 1.308", "Si 2.020 1.257 1.738", "N -1.722 0.311 1.829", "Si -1.403 1.081 3.344", "O 0.418 -0.821 0.130", "P 1.122 -1.597 -1.100", "O 0.011 -1.979 -2.081", "O 2.104 -0.592 -1.730", "O 1.826 -2.786 -0.475", "O 1.813 -3.050 2.198", "O 0.819 1.298 -2.721", "O -0.597 -0.450 -4.149", "H -0.655 2.571 -0.485", "H -1.761 1.679 -1.314", "H -2.338 -1.517 -0.013", "H -2.879 -0.230 -0.877", "H 2.326 2.369 2.675", "H 2.930 1.372 0.570", "H 2.322 -0.022 2.436", "H -2.602 -0.197 1.776", "H -1.344 2.564 3.272", "H -0.161 0.611 4.011", "H -2.541 0.728 4.237", "H 1.906 -2.151 2.548", "H -0.185 -0.806 -4.951", "H 0.293 0.799 -3.411", "H -1.559 -1.125 -1.396", "H 0.068 1.472 -1.880", "H 1.442 0.532 -2.321", "H -0.356 -1.090 -3.413", "H 1.809 -2.926 1.209"]}, "run_times": ["search by a learned potential (OrbMol-v2) plus a model of solvation (34 atoms): 871 s on 32 vCPUs (AMD EPYC).", "convergence of saddles, with the descents to their ends, by B3LYP-D4 in C-PCM water, in PySCF, 4 runs (34 atoms): 1,134 to 3,005 s each on 16 vCPUs (AMD EPYC, Intel Xeon).", "relaxation of the lowest candidates by B3LYP-D4 in C-PCM water, in PySCF, 5 runs (34 atoms): 653 to 1,415 s each on 16 vCPUs (AMD EPYC, Intel Xeon).", "vibrations by B3LYP-D4 in C-PCM water, in PySCF, 9 runs (34 atoms): 1,113 to 2,007 s each on 32 vCPUs (AMD EPYC, Intel Xeon).", "def2-TZVPD single points in PySCF, in four functionals in SMD water, and in ωB97M-V also in C-PCM and a vacuum, 9 runs (34 atoms): 979 to 1,908 s each on 8 vCPUs (AMD EPYC, Intel Xeon).", "search by a learned potential (OrbMol-v2) plus a model of solvation, 6 runs (16 to 19 atoms): 139 to 438 s each on 16 vCPUs (AMD EPYC).", "relaxation of the lowest candidates by B3LYP-D4 in C-PCM water, in PySCF, 3 runs (18 to 19 atoms): 159 to 259 s each on 8 vCPUs (AMD EPYC, Intel Xeon).", "vibrations by B3LYP-D4 in C-PCM water, in PySCF, 4 runs (16 to 19 atoms): 207 to 446 s each on 16 vCPUs (AMD EPYC).", "relaxation of the lowest candidates by B3LYP-D4 in C-PCM water, in PySCF, 3 runs (7 to 16 atoms): 19 to 199 s each on 4 vCPUs (AMD EPYC).", "search by a learned potential (OrbMol-v2) plus a model of solvation, 2 runs (7 to 8 atoms): 22 to 161 s each on 4 vCPUs (AMD EPYC).", "vibrations by B3LYP-D4 in C-PCM water, in PySCF, 2 runs (7 to 8 atoms): 32 to 79 s each on 4 vCPUs (AMD EPYC).", "def2-TZVPD single points in PySCF, in four functionals in SMD water, and in ωB97M-V also in C-PCM and a vacuum, 6 runs (7 to 19 atoms): 45 to 480 s each on 4 vCPUs (AMD EPYC, Intel Xeon)."]}